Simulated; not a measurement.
{"formula": "La2InTe", "space_group": "Pmmm", "property": "Bader charges", "method": {"name": "r²SCAN+rVV10, with Bader's analysis of the density", "program": "our DFT code", "known_error": "In our tests on over 100 crystals, our DFT code's and VASP's mean charges of an element differed by 0.01 e in the median, and by about 0.3 e at most, in perchlorates, where our DFT code's match a calculation with all the electrons."}, "notes": ["Sites are numbered by element in the order of the structure's list, and are given only where an element's atoms differ by 0.05 e or more.", "A Bader charge is not an oxidation state: in a salt it's usually smaller, and in an alloy it also counts how the atoms share the space.", "Our own script averages the atoms' charges, and gives any maximum of the density on a bond between two like atoms of a non-metal or metalloid to those atoms.", "Electrons between the atoms, as in an electride, count as an atom's unless the density has a maximum there.", "The values leave out spin–orbit coupling."], "structure": {"cell": {"a": 4.402, "b": 4.8, "c": 6.513}, "sites": [["La", "1a", 0, 0, 0], ["La", "1h", 0.5, 0.5, 0.5], ["In", "1c", 0, 0, 0.5], ["Te", "1f", 0.5, 0.5, 0]], "relaxed_in": "r²SCAN+rVV10", "starting_structure": "a calculated one from the Alexandria database"}, "values": {"mean_charges_e": {"La": 1.41, "In": -1.4, "Te": -1.41}, "charges_of_unlike_sites_e": {"La1": 1.46, "La2": 1.35}, "mean_basin_volumes_Å3": {"La": 26.1, "In": 42.6, "Te": 42.7}}, "ground_state": {"method": "r²SCAN+rVV10", "program": "our DFT code", "energy_above_hull_meV_per_atom": 102, "magnetic_order": "none"}, "notes_on_the_results": {"notes": ["The remaining notes are on the crystal's structure and ground state.", "Another structure of this formula, one from Alexandria in space group Cmcm, lies 93 meV per atom below the crystal."]}, "run_times": {"this_property": ["Our DFT code, r²SCAN+rVV10 single point with Bader charges (4 atoms, 1,540 k-points): 17 s on 16 vCPUs (Intel Xeon)."]}}